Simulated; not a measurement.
{"fragment": "Al(N(CH3)2)3", "formula": "AlC6H18N3", "covered_by": "acac*, 4 in the cell, or 2.2 a nm²", "abbreviations": {"acac": "acetylacetonate, C5H7O2"}, "face": "θ-CuAl₂(001)", "about": "Part of a network of reactions for the thermal atomic layer deposition of CuAl2 on itself. The slab was cut from the crystal at rev-vdW-DF2's lattice (a = 6.044, c = 4.870 Å), and is 7.1 Å thick, with its lowest 55% of atoms held and Al outermost. In rev-vdW-DF2 it had the lowest surface energy of 29 endings of 9 low-index faces that aren't polar, each in its smallest cell, at chemical potentials midway between those of the film's equilibria with its two neighbouring solids. In rev-vdW-DF2's tests of this slab with Cl, CO and an adatom, a finer k-mesh than the energies' moved an energy of adsorption by up to 0.07 eV (5.8%), a wider cell (where the site was the same) by 0.02 eV (1.8%), and more held layers by 0.10 eV (8.0%), where the percentages are of those energies' mean size. The film is taken to be this form of the crystal, though it may grow in another, or be amorphous.", "method": "Plane-wave PAW DFT in our DFT code. rev-vdW-DF2 made the structures and vibrations, from starts that learned potentials proposed, and r²SCAN+rVV10, optB88-vdW and RPBE are single points on those structures. optB88-vdW is close kin to rev-vdW-DF2, so their agreement shows little. RPBE has no dispersion, so it binds large fragments too weakly, to the slab and to each other. A star marks what is adsorbed. Energies are electronic, with no zero-point energy unless they say so. PET-MAD ran with D3 dispersion. The slab is Al80Cu30, with its lowest 60 atoms held, in a cell of 1.83 nm² by 27.5 Å, with a dipole correction. Its k-mesh is 2×2 shifted for structures and 3×3 for energies, which are extrapolated from a Gaussian smearing of 0.2 eV. Each energy had a search for lower electronic states. rev-vdW-DF2's also tested for a magnet, and the other methods have spin only where it found one. In a bond or a structure the slab's atoms are marked (s) and the layer's (l), and z is from the slab's highest atom under the layer alone. Atoms count as bonded within 1.22 times the sum of their covalent radii plus 0.1 Å, and hollows of different stacking aren't told apart. Wavenumbers are with the slab held still, so by the reduced mass the stretch of a bond to one of its atoms is too low, by up to about half where that atom is much the lighter. The layer is held still too, so the stretch of a heavy atom's bond to one of its light atoms can be several times too low. The layer's copies are spectators, and whatever the equation names is added to them. Every structure has that same count, which stay whole on the slab but are arranged anew, and its energy is taken against the layer alone, as its own search arranged it, which needn't be the lowest way. What is added can squeeze the spectators into the rest of a small cell, which can cost more than on a wide face at this coverage. Only a metal atom that is added, bare or in a complex, may bond to spectators, and not if one of its ligands is their like. Any other bond to one counts as another species, and so as another step. Whether such a layer would form, or last at a process's temperature, isn't tested here.", "the_layer_alone_in_rev-vdW-DF2": {"copies_by_their_bonds": {"C to 1 Al; O to 1 Al; O to 2 Al": 4}}, "known_errors": ["Against 9 binding energies of H, O and small molecules on Ru, Rh and Ir, derived from measurements, the mean absolute error was 0.33 eV (29% of the mean size) in rev-vdW-DF2, 0.49 (43%) in r²SCAN+rVV10, 0.33 (29%) in optB88-vdW and 0.29 (25%) in RPBE. In rev-vdW-DF2, all of them were too strong. RPBE's error is mostly that of NH₃ and two alkanes, which it binds too weakly or not at all. In rev-vdW-DF2, 7 differences between them of over 0.2 eV (0.61 on average) were 25% off, and 100% had the right sign. So rev-vdW-DF2 missed our pass mark (0.2 eV and 25%, with differences under 50% off and 85% right in sign). Trends between faces are barely tested. No measured case had a halogen, a precursor or a large ligand, or was on Mo or a compound.", "In all 26 whole reactions that were checked against tabulated enthalpies (of metal halides, carbonyls and RuO₄), all four methods put the way from the gaseous precursor to the film too far uphill, by a mean 1.6 to 1.9 eV a molecule (47% to 57% of the mean size). Their spread doesn't show this error, and how it's shared among the steps is unknown.", "That check is of clean faces. Among spectators only two values were checked, water's binding among O on Ru and CO's barrier to burning among O on Rh (with 0.44 of a layer, against the measured 0.5), and the mean absolute error was 0.18 eV (20% of the mean size) in rev-vdW-DF2, 0.33 (37%) in r²SCAN+rVV10, 0.18 (21%) in optB88-vdW and 0.27 (30%) in RPBE. These are too few for a pass.", "A lower arrangement may exist. A fragment that is no step's reactant has seldom had such a start.", "Of 161 random states and tops on covered faces, a search twice as long from another seed found one lower by over 0.1 eV for 29 (18%), by 1.12 eV at most, and only a higher one for 25. It found one for 1 of the 2 that had none.", "In 14 random cases with no spin in the narrower cells, VASP's r²SCAN+rVV10 gave the saddles' heights over their two ends within 0.008 eV of this program's on average (1.0% of their mean size), and 0.04 eV at worst."], "search": "The learned potential PET-MAD relaxed 112 starts, and then 64 changes to the lowest. The starts brought the free molecule down onto the layer or into a hole in it, or took its poses from the clean face, so a lower form may lie behind a barrier. Some were set aside, as a spectator broke up (2 starts); one of the slab's atoms left its site (2 starts). Another learned potential relaxed the lowest again. DFT relaxed 5 of the proposed structures.", "reaction": "Al(N(CH3)2)3(g) → Al(N(CH3)2)3*", "its_energy_eV": {"covered": {"rev-vdW-DF2": -1.37, "r²SCAN+rVV10": -1.63, "optB88-vdW": -1.75, "RPBE": 2.03, "range": "3.78 eV, 223% of their mean size (0.38 eV without RPBE)", "signs": "differ, but only by RPBE's"}, "clean": {"rev-vdW-DF2": -2.69, "r²SCAN+rVV10": -2.92, "optB88-vdW": -2.8, "RPBE": -1.07}}, "rise_from_the_clean_face_eV": {"rev-vdW-DF2": 1.31, "r²SCAN+rVV10": 1.29, "optB88-vdW": 1.04, "RPBE": 3.1, "range": "2.06 eV, 122% of their mean size (0.27 eV without RPBE)", "signs": "agree"}, "entrance": "PET-MAD pressed the molecule through the layer onto the slab and lifted it off in several ways, and DFT relaxed only the highest point of the lowest one or two, with the height of its centre held and springs that keep its bonds from stretching far, which can raise it. A point whose layer then moved by over 0.8 Å is passed over, so the easiest way in may be lower. It lay 6.5 Å from the slab, and at 0.86 eV against the free molecule in rev-vdW-DF2. It was still 1.1 Å above the layer there, so that energy probably comes from bending the molecule or rearranging the layer, which weren't told apart. It may be a real cost of getting ready to bind, or may be the search's. The layer moved by up to 0.6 Å in that relaxation, so a point further in may lie higher.", "in_rev-vdW-DF2": {"bonded": "Al to 2 Al; N to 1 Al (×2)", "bonded_on_the_clean_face": "Al to 3 Al; N to 1 Al (×2)", "bonds_to_the_slab_Å": {"Al1–Al(s)": [2.61, 2.98], "N6–Al(s)": [2.03], "N15–Al(s)": [2.05]}, "own_bonds_Å": {"Al1–N6": 1.96, "C2–N6": 1.47, "N6–C7": 1.48, "Al1–N15": 1.96, "C11–N15": 1.47, "N15–C16": 1.48, "Al1–N24": 1.83, "C20–N24": 1.45, "N24–C25": 1.45}, "bader_charge_e": "not given, as its basins were doubtful", "work_function_eV": {"the_layer_alone": 3.61, "with_it": 3.11}, "to_the_nearest_spectators_Å": ["H8–O(l) 2.06", "H10–H(l) 2.25", "H5–C(l) 2.31"], "structure_Å": "Al1 0.00 0.00 2.09; C2 -2.73 -0.34 2.89; H3 -2.32 -0.39 3.92; H4 -3.76 0.07 2.96; H5 -2.80 -1.35 2.48; N6 -1.89 0.51 2.04; C7 -1.95 1.88 2.60; H8 -1.21 2.54 2.12; H9 -1.76 1.86 3.69; H10 -2.95 2.32 2.42; C11 -0.54 -2.91 2.81; H12 -0.46 -2.69 3.89; H13 -0.17 -3.93 2.63; H14 -1.60 -2.88 2.53; N15 0.22 -1.95 2.00; C16 1.66 -2.17 2.30; H17 1.99 -3.15 1.91; H18 2.29 -1.39 1.85; H19 1.83 -2.14 3.39; C20 1.13 1.99 3.83; H21 0.44 2.54 4.50; H22 2.14 2.06 4.28; H23 1.17 2.53 2.87; N24 0.73 0.61 3.64; C25 0.78 -0.10 4.90; H26 0.42 -1.14 4.81; H27 1.82 -0.15 5.31; H28 0.16 0.39 5.68; Al(s) -0.20 -2.12 0.00; Al(s) 0.70 0.69 -0.33; Al(s) -2.51 0.55 0.10; O(l) -0.66 4.38 1.41; H(l) -4.50 3.75 3.20; C(l) -4.42 -2.95 2.86"}, "notes_on_the_results": {"doubts": ["Al(N(CH3)2)3*, with the layer, moves an atom of the slab by about 1.03 Å, so it doesn't simply lie on the face as that was cut."]}, "run_times": ["a search for a fragment's layers with the learned potential PET-MAD (250 atoms): 6,349 s on 16 vCPUs (AMD EPYC).", "anneals by molecular dynamics, and relaxations with a learned potential, and not DFT (166 atoms): 135 s on one shared H100.", "relaxations with a learned potential, and not DFT, 2 runs (166 to 194 atoms): 3 to 4 s each on one shared H100.", "rev-vdW-DF2 relaxation of a slab in our DFT code, 10 runs (166 to 194 atoms): 133 to 853 s each on 16 vCPUs (AMD EPYC, Intel Xeon).", "rev-vdW-DF2 single point on a slab in our DFT code, with a search for lower electronic states, 5 runs (166 to 194 atoms): 69 to 481 s each on 16 vCPUs (AMD EPYC, Intel Xeon).", "a search for a fragment's poses with the learned potential PET-MAD (138 atoms): 2,027 s on 16 vCPUs (AMD EPYC).", "a search for a fragment's poses among spectators with the learned potential PET-MAD (194 atoms): 6,081 s on 16 vCPUs (Intel Xeon).", "r²SCAN+rVV10 single point on a slab in our DFT code, with a search for lower electronic states, 4 runs (166 to 194 atoms): 249 to 381 s each on 16 vCPUs (AMD EPYC).", "optB88-vdW single point on a slab in our DFT code, with a search for lower electronic states, 4 runs (166 to 194 atoms): 76 to 368 s each on 16 vCPUs (AMD EPYC, Intel Xeon).", "RPBE single point on a slab in our DFT code, with a search for lower electronic states, 4 runs (166 to 194 atoms): 63 to 148 s each on 16 vCPUs (AMD EPYC, Intel Xeon).", "rev-vdW-DF2 force constants of an adsorbate by finite differences in our DFT code, 5 runs (194 atoms): 977 to 2,011 s each on 16 vCPUs (AMD EPYC, Intel Xeon).", "rev-vdW-DF2 relaxation with a molecule's height held in our DFT code, with the learned potential PET-MAD choosing the steps, 2 runs (194 atoms): 320 to 723 s each on 16 vCPUs (AMD EPYC, Intel Xeon).", "a run of our DFT code that needed more memory (194 atoms): 399 s on 16 vCPUs (AMD EPYC).", "rev-vdW-DF2 single point on a slab in our DFT code, with a search for lower electronic states (194 atoms): 542 s on 32 vCPUs (Intel Xeon)."]}